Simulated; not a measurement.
{"formula": "Sr3P4", "space_group": "Fdd2", "property": "point defect", "of": {"defect": "Ge on P's site", "site": ["P", "16b", 0.0808, 0.4988, 1.002]}, "method": {"name": "HSE06 supercell at one k-point, with the atoms held where r²SCAN+rVV10 left them after a search in PBEsol, and corrected for its size", "program": "VASP 6.6.1, with our DFT code for the band gap and the permittivities, and pydefect 0.10.1 for the correction", "known_error": "Only two deep acceptors' levels were checked, which were 0.06 and 0.13 eV deeper than measured."}, "notes": ["Only the nearest neighbours are listed, so longer bonds may be left out."], "caution": "The crystal's structure or ground state is in some doubt; see the notes after the results.", "structure": {"cell": {"a": 14.26, "b": 17.33, "c": 5.833}, "sites": [["Sr", "8a", 0, 0, 0], ["Sr", "16b", 0.0022, 0.1684, 0.5048], ["P", "16b", 0.0808, 0.4988, 1.002], ["P", "16b", 0.0915, 0.1726, 0.9948]], "relaxed_in": "r²SCAN+rVV10", "starting_structure": "a measured one from the Crystallography Open Database"}, "values": {"host_band_gap_eV": 1.5, "stable_charges": [1, 0, -1], "transition_levels": [{"charges": "+1/0", "above_valence_band_eV": 0.3, "below_conduction_band_eV": 1.19}, {"charges": "0/-1", "above_valence_band_eV": 0.76, "below_conduction_band_eV": 0.74}]}, "ground_state": {"method": "r²SCAN+rVV10", "program": "our DFT code", "energy_above_hull_meV_per_atom": 0, "magnetic_order": "none"}, "notes_on_the_results": {"notes": ["Charges from +1 to −1 were calculated, in a supercell of 56 atoms whose images lie 11.7 Å apart. There, at one mean-value k-point, away from Γ, VASP relaxed eight defect structures with PBEsol, and then, with r²SCAN+rVV10, the best at each charge that the defect held. A relaxation stops, often at its first step in the second functional, once it is predicted to gain under 4 meV more in the first or 8 meV in the second, and that gain is counted. One that runs out of steps may have up to 50 meV left. The size correction (after Kumagai and Oba) uses a static permittivity of 12.3 to 16.3 by axis. Of two sites it is on the one that is lowest at a charge of −1, by 0.58 eV in PBEsol. Its other charges were started only there, and on another site its levels may differ.", "VASP then ran HSE06 on four of the defect's structures and on the perfect cell, with the atoms held. Those are the states that were stable in r²SCAN or might become so, and the hybrid hasn't tested any other charge. The valence-band top is the perfect cell's highest level, moved by r²SCAN's step from its k-point to the true top, and the gap of 1.5 eV is HSE06's by our DFT code.", "As the Fermi level rises through the gap, the defect's charge goes from +1 to 0, then −1. (+1/0) lies 0.30 eV above the valence-band top and 1.19 eV below the conduction-band bottom. (0/−1) lies 0.76 eV above the valence-band top and 0.74 eV below the conduction-band bottom.", "Counting from the valence-band top, the study from r²SCAN+rVV10's energies, in the same gap, has (+1/0) at 0.33 eV; (0/−1) at 0.79 eV.", "At a charge of −1, it has 2 P at 2.42 Å, where P had 2 P at 2.23 to 2.30 Å. At a charge of 0, with one unpaired electron and 44% of the atoms' spin on one Ge, it has 2 P at 2.32 to 2.42 Å, where P had 2 P at 2.23 to 2.30 Å. At a charge of +1, it has 2 P at 2.27 to 2.36 Å, where P had 2 P at 2.23 to 2.30 Å, and lies 0.3 Å off the site.", "The remaining notes are on the crystal's structure and ground state.", "At its size, the gap in r²SCAN+rVV10 is typically 20 to 40% too narrow, by our tests, and can be under half the real one."]}, "run_times": {"this_property": ["Our DFT code, r²SCAN single point, 2 runs (14 atoms): 14 s (24 k-points) and 38 s (160 k-points) on 4 vCPUs (AMD EPYC).", "Our DFT code, r²SCAN single point with band energies (14 atoms, 24 k-points, bands at 45 k-points): 9 s on 16 vCPUs (AMD EPYC).", "Our DFT code, r²SCAN single point with band energies, 3 runs (14 atoms): from 17 s (24 k-points, bands at 15 k-points) to 23 s (24 k-points, bands at 26 k-points) on 4 vCPUs (AMD EPYC), summing to 60 s.", "Our DFT code, HSE06 single point with band energies (14 atoms, 75 k-points, bands at 4 k-points): 4.7 min on 16 vCPUs (AMD EPYC).", "Our DFT code, r²SCAN DFPT Γ-point phonons, permittivity and Born charges with their ground state (14 atoms, 81 k-points, further k-points of its own for the field's response): 76 s on 16 vCPUs (AMD EPYC).", "pydefect, finite-size charge corrections, 25 runs: 2 to 4 s each on 4 vCPUs (AMD EPYC), summing to 61 s.", "Its runs, timed or not, include those on the perfect crystal, and the semilocal search for the defect's structures."]}}